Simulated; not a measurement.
{"formula": "Al5C3N", "space_group": "P6_3mc", "property": "elastic stiffness", "method": {"name": "r²SCAN, from the stresses under strains of about 1% with the atoms relaxed, at 0 K", "program": "dft", "known_error": "In our tests of r²SCAN on semiconductors and insulators without moments, the bulk modulus was typically 6% from the measured one (167 crystals), and the shear modulus 4%, mostly too high (57)."}, "notes": ["The constants are the independent ones, in Voigt's notation, with x along a and y in the plane of a and b.", "The first three moduli are a polycrystal's, as Hill's means of Reuss's and Voigt's bounds, and they give the sound speeds and the Debye temperature. The hydrostatic bulk modulus is a single crystal's, in the limit of zero pressure. The minimum conductivity is Cahill's estimate of what vibrations alone would carry in the same solid fully disordered, at high temperature, and isn't the crystal's.", "An elastically stable crystal can still have unstable vibrations.", "The remaining notes are on the crystal's structure and ground state.", "A real form can lie above another if it is made at high pressure or temperature. DFT can also misrank two forms, as r²SCAN puts rutile above anatase, and hcp Co above bcc.", "The gap in r²SCAN is typically 20 to 30% too narrow, by our tests."], "caution": "The crystal's structure or ground state is in some doubt; see the notes after the results.", "structure": {"cell": {"a": 3.289, "c": 21.682}, "sites": [["Al", "2a", 0, 0, 0], ["Al", "2a", 0, 0, 0.1883], ["Al", "2b", "1/3", "2/3", 0.0846], ["Al", "2b", "1/3", "2/3", 0.3028], ["Al", "2b", "1/3", "2/3", 0.8946], ["C", "2a", 0, 0, 0.0985], ["C", "2a", 0, 0, 0.3455], ["C", "2b", "1/3", "2/3", 0.9817], ["N", "2b", "1/3", "2/3", 0.218]], "relaxed_in": "r²SCAN", "starting_structure": "a measured one from the Crystallography Open Database"}, "values": {"bulk_modulus_GPa": 176, "shear_modulus_GPa": 124, "young_modulus_GPa": 301, "poisson_ratio": 0.22, "elastically_stable": true, "elastic_constants_GPa": {"C11": 354, "C12": 119, "C13": 61.3, "C33": 393, "C44": 111}, "density_g_per_cm3": 3.02, "hydrostatic_bulk_modulus_GPa": 176, "bulk_modulus_bounds_GPa": [176, 176], "shear_modulus_bounds_GPa": [122, 125], "universal_anisotropy_index": 0.13, "bulk_over_shear_modulus": 1.42, "young_moduli_along_x_y_z_GPa": [309, 309, 378], "linear_compressibilities_along_x_y_z_per_TPa": [1.86, 1.86, 1.96], "longitudinal_sound_speed_km_per_s": 10.6, "transverse_sound_speed_km_per_s": 6.39, "mean_sound_speed_km_per_s": 7.07, "debye_temperature_K": 939, "minimum_lattice_thermal_conductivity_W_per_m_K": 2.6}, "measured": ["Measured: density 3.039 g/cm³ (X-ray density, X-ray diffraction)."], "ground_state": {"method": "r²SCAN", "program": "dft", "energy_above_hull_meV_per_atom": 54, "magnetic_order": "none"}, "notes_on_the_results": {"notes": ["The remaining notes are on the crystal's structure and ground state.", "Another structure of this formula, one from the Materials Project in space group P6_3/mmc, lies 8 meV per atom below the crystal."]}, "run_times": {"this_property": ["r²SCAN relaxation in a fixed cell for the elastic constants, 5 runs (18 atoms, 162 k-points): from 6 s (1 step) to 76 s (7 steps) on 16 vCPUs, summing to 2.6 min."]}}